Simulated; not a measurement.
{"formula": "Li5AgS3", "space_group": "C2/c", "property": "refractive index and optical absorption", "method": {"name": "r²SCAN by independent particles, moved to HSE06's gap, without excitons, local fields, phonons or spin–orbit coupling", "program": "dft", "known_error": "In our tests on 54 crystals with direct gaps over 1.2 eV, it missed the refractive index measured below the gap by 3% on average, while Abbe numbers were about a quarter too high, and absorption near the edge was often only half the measured."}, "notes": ["The onsets share the error of HSE06's gap. In our tests on 80 compounds of Cu or Ag, HSE06 missed the measured gap by 0.35 eV on average, and was usually too narrow.", "The remaining notes are on the crystal's structure and ground state.", "r²SCAN puts Cu's and Ag's filled d levels too high, so such a compound's gap is typically 0.6 to 1.1 eV too narrow, and can close."], "structure": {"cell": {"a": 12.987, "b": 5.799, "c": 8.169, "beta": 108.37}, "sites": [["Li", "4e", 0, 0.2374, 0.25], ["Li", "8f", 0.1644, 0.257, 0.5855], ["Li", "8f", 0.1663, 0.2453, 0.0801], ["Ag", "4e", 0, 0.7244, 0.25], ["S", "4a", 0, 0, 0], ["S", "8f", 0.1737, 0.4849, 0.3365]], "relaxed_in": "r²SCAN", "starting_structure": "a calculated one from the Alexandria database"}, "values": {"refractive_index_at_long_wavelengths": 2.1, "electronic_permittivity": 4.39, "refractive_index_at_589_nm": 2.18, "refractive_index_at_589_nm_by_polarisation": {"perpendicular to the bc plane": 2.16, "along b": 2.18, "along c": 2.2}, "birefringence_at_long_wavelengths": 0.019, "birefringence_at_589_nm": 0.035, "abbe_number": 18, "onset_of_direct_absorption_at_1_per_μm_eV": 3.46, "onset_above_band_gap_eV": 0.08, "onset_of_direct_absorption_at_10_per_μm_eV": 4.03, "direct_absorption_at_589_nm_per_μm": 0, "efficiency_of_an_ideal_solar_cell_0.5_μm_thick_by_direct_absorption_percent": 1.5}, "ground_state": {"method": "r²SCAN", "program": "dft", "energy_above_hull_meV_per_atom": 17, "magnetic_order": "none"}, "notes_on_the_results": {"notes": ["Every transition is moved up by 0.60 eV, which makes the least direct gap 3.38 eV, as in HSE06. That is also its band gap.", "The transition across r²SCAN's least direct gap, at Γ, is allowed: its Kane energy 2|p|²/m is 2.14 eV, as a mean over polarisations. Another strong transition lies only 0.12 eV higher, and isn't counted.", "Some polarisation reaches 1 per μm at 3.40 eV, and at 3.53 eV all of them do, a spread of 0.13 eV. The first polarisation lies at 4° from c and the last nearly perpendicular to the bc plane, 89° apart.", "Up to 10 eV, the mean ε₂, smoothed by 0.1 eV, has peaks of 2.7 at 4.5 eV and 9.2 at 7.5 eV."]}, "run_times": {"this_property": ["HSE06 single point with band energies (18 atoms, 36 k-points, bands at 2 k-points): 22 s on 16 vCPUs (Intel Xeon).", "r²SCAN single point with independent-particle optics (18 atoms, 60 k-points, 112 bands, k·p interpolation between the k-points): 72 s on 4 vCPUs (Intel Xeon).", "r²SCAN single point with independent-particle optics (18 atoms, 60 k-points, 1 k-point for the optics, 31 empty bands): 21 s on 4 vCPUs (Intel Xeon).", "Together these used 12 vCPU-minutes."]}}